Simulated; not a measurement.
{"material": "amorphous Ga₀.₇Nb₀.₃O₁.₈ on monolayer MoS₂", "family": "amorphous insulators on monolayer channels", "design": {"channel": "MoS2", "host": "Ga", "guest": "Nb", "share": 0.3, "nitrogen": 0}, "what": "one periodic stack of amorphous Ga₀.₇Nb₀.₃O₁.₈ and monolayer MoS₂, with two interfaces", "formula": "Ga31Mo12Nb13H8O83S24", "method": "A stack is periodic, with one perfect trigonal prismatic sheet of 12 formula units between the two faces of a film of the insulator. The film was melted and quenched alone by the learned potential PET-MAD, with every mass set to 25 u, and four hydrogens on each face, which extra anions balance (two H₂O in an oxide). Restraints kept it within 21 Å, the anions apart, and each hydrogen on an anion near its face. That potential, with D3's dispersion, laid the sheet on the film and set the stack's height. Then r²SCAN+rVV10 relaxed its atoms for up to about eight steps at Γ, and r²SCAN at one other k-point lined up the sheet and the film's middle by the potentials at their atoms. The insulator's edges are medians over 6 cells of the glass alone, which PET-MAD quenched and r²SCAN relaxed. They are from PBE0 with 1/ε∞ of exact exchange, in one snapshot of PET-MAD's zero-point and 300 K vibrations. The sheet is cut from the 2H crystal, as r²SCAN+rVV10 relaxes that. Its edges are the free sheet's in HSE06, each moved as spin–orbit coupling moves r²SCAN's. The code is our DFT code, but for the crystal, the spin–orbit shifts and the glass's ε∞, which are VASP's.", "check_against_measurements": {"summary": "This method failed its check, against 20 barriers for holes by photoemission on MoS₂ and WS₂ of one or more layers. A change of insulator was 1.31 eV off (root mean square), where 0.5 was allowed and predicting no change gives 1.28. The values were 1.0 eV off, and the worst, one each of TiO₂ and ZnO, 2.5 eV. Three changes of channel on silica were 0.95 eV off, against 0.57. Six conduction edges by internal photoemission were from 0.4 eV too low to 1.4 eV too high. These figures are from before hydrogen was tethered to the anions in the melt. The channel's gap, which the barrier for electrons subtracts, is unchecked, as are the density, the permittivity and the bonds.", "properties": {}}, "caveats": ["The barriers rest on the dipoles of the film's faces, which the potential and the assumed amount of hydrogen set, and the standard errors leave that out. The potential feels no long-range field, and nothing keeps a film unpolarised. So a stack's barriers are for the film's middle, between faces whose own can differ by 2 eV. An insulator that is grown on a sheet may meet it quite differently, and its screening of the sheet's gap isn't included.", "A stack has a gap if r²SCAN gives it over 0.3 eV at its one k-point. The others are averaged in, and the mean is unsound if they are the majority.", "By our own rule, a cell is partly crystallised if its cations' strongest Bragg peak is over half a perfect crystal's. Glassy ones have 0.15 to 0.4 of it, and some lie between.", "The hybrid's gaps of these glasses can miss those of real films by about 2 eV either way. Silica's is 9.9 eV against a measured 8.9 (Afanas'ev and Stesmans, 2000).", "The quick quench leaves defects in some films, such as molecules of water, or silicon with under four anions."], "this_stack": {"electron_barrier_ev": 1.921, "hole_barrier_ev": 1.89, "r2scan_gap_at_one_k_point_ev": 2.102}, "mean_of_all_stacks": {"electron_barrier_ev": 1.098, "hole_barrier_ev": 2.716, "percent_with_a_gap": 100.0}, "partly_crystallised": false, "strongest_bragg_peak_of_the_cations": 0.304, "closest_pair_across_without_hydrogen": {"atoms": "S–O", "angstrom": 2.88}, "hydrogens_on_no_anion": 0, "oxygens_with_two_or_more_hydrogens": 3, "quench_ps": 14.7, "structure_from_learned_potential": {"lattice_angstrom": [[11.0, 0.0, 0.0], [-5.5, 9.526, 0.0], [0.0, 0.0, 24.38]], "sites_fractional": [["Mo", 0.1905, 0.6967, 0.0608], ["S", 0.8568, 0.3638, 0.997], ["S", 0.8561, 0.3652, 0.1242], ["Mo", 0.3571, 0.0291, 0.0604], ["S", 0.0241, 0.6969, 0.9968], ["S", 0.0238, 0.6969, 0.1247], ["Mo", 0.1905, 0.1959, 0.0613], ["S", 0.8552, 0.8625, 0.998], ["S", 0.8567, 0.8639, 0.1246], ["Mo", 0.3561, 0.5293, 0.0616], ["S", 0.0247, 0.1968, 0.9979], ["S", 0.0231, 0.1965, 0.1253], ["Mo", 0.5221, 0.8623, 0.0607], ["S", 0.1906, 0.5297, 0.9974], ["S", 0.1893, 0.5305, 0.125], ["Mo", 0.5216, 0.3617, 0.0615], ["S", 0.1903, 0.0297, 0.9968], ["S", 0.1911, 0.0286, 0.1239], ["Mo", 0.6878, 0.6965, 0.0619], ["S", 0.3563, 0.3629, 0.9977], ["S", 0.3565, 0.3634, 0.125], ["Mo", 0.8573, 0.0308, 0.0612], ["S", 0.5216, 0.6945, 0.9977], ["S", 0.5219, 0.6969, 0.1254], ["Mo", 0.6892, 0.198, 0.0609], ["S", 0.3567, 0.8625, 0.9966], ["S", 0.3563, 0.863, 0.1246], ["Mo", 0.8568, 0.5309, 0.0609], ["S", 0.5227, 0.197, 0.997], ["S", 0.5222, 0.1956, 0.1249], ["Mo", 0.0238, 0.8628, 0.0607], ["S", 0.6873, 0.5306, 0.9991], ["S", 0.6895, 0.5299, 0.125], ["Mo", 0.0235, 0.3635, 0.0613], ["S", 0.6912, 0.0326, 0.9975], ["S", 0.6901, 0.031, 0.1244], ["Ga", 0.4436, 0.5042, 0.6631], ["Ga", 0.8422, 0.9328, 0.3431], ["O", 0.2449, 0.0546, 0.4496], ["O", 0.4194, 0.2824, 0.3564], ["O", 0.2494, 0.8852, 0.272], ["O", 0.8695, 0.7875, 0.314], ["O", 0.5328, 0.8938, 0.6835], ["O", 0.085, 0.6029, 0.8117], ["Ga", 0.9669, 0.4844, 0.7597], ["Ga", 0.318, 0.1587, 0.3003], ["Nb", 0.6173, 0.1021, 0.6733], ["O", 0.1843, 0.2689, 0.417], ["O", 0.0, 0.4637, 0.4056], ["Ga", 0.3949, 0.6687, 0.5107], ["O", 0.049, 0.5439, 0.5695], ["O", 0.9245, 0.1767, 0.8757], ["O", 0.5981, 0.8727, 0.8921], ["Nb", 0.0632, 0.2446, 0.8199], ["O", 0.6681, 0.4173, 0.3913], ["O", 0.1249, 0.7975, 0.3786], ["O", 0.5052, 0.3322, 0.8139], ["O", 0.4704, 0.183, 0.5462], ["O", 0.336, 0.7522, 0.5617], ["O", 0.3896, 0.4243, 0.7311], ["O", 0.6857, 0.5856, 0.7456], ["O", 0.8524, 0.7905, 0.6051], ["O", 0.0757, 0.8361, 0.5301], ["O", 0.0404, 0.926, 0.2355], ["O", 0.6593, 0.2071, 0.4403], ["Ga", 0.1769, 0.215, 0.6214], ["O", 0.5807, 0.652, 0.3111], ["O", 0.3713, 0.3293, 0.6271], ["O", 0.8411, 0.5476, 0.6287], ["O", 0.234, 0.8869, 0.8528], ["Ga", 0.7798, 0.1513, 0.2764], ["O", 0.6844, 0.8507, 0.3881], ["O", 0.1583, 0.9445, 0.7396], ["Ga", 0.849, 0.4359, 0.2811], ["O", 0.911, 0.9772, 0.5202], ["Nb", 0.0153, 0.9393, 0.5662], ["O", 0.4156, 0.7883, 0.3283], ["Nb", 0.721, 0.0474, 0.861], ["O", 0.4584, 0.7446, 0.4446], ["Nb", 0.1293, 0.7924, 0.7988], ["O", 0.6452, 0.1631, 0.8577], ["O", 0.3126, 0.5141, 0.3833], ["Ga", 0.0224, 0.5922, 0.6438], ["O", 0.1903, 0.146, 0.5502], ["O", 0.8071, 0.1706, 0.6707], ["O", 0.7018, 0.9666, 0.7948], ["O", 0.2473, 0.1885, 0.2383], ["O", 0.0815, 0.3113, 0.6063], ["O", 0.1744, 0.7249, 0.4674], ["Ga", 0.0466, 0.0199, 0.7177], ["Ga", 0.479, 0.803, 0.6133], ["O", 0.4242, 0.9672, 0.4878], ["O", 0.7099, 0.4832, 0.2853], ["Ga", 0.9965, 0.2871, 0.678], ["O", 0.0452, 0.0866, 0.7926], ["O", 0.3827, 0.6334, 0.664], ["O", 0.0988, 0.0198, 0.6394], ["Nb", 0.4828, 0.7025, 0.3729], ["O", 0.6911, 0.9947, 0.4885], ["O", 0.1036, 0.2082, 0.6964], ["O", 0.8648, 0.0506, 0.289], ["Ga", 0.3405, 0.1936, 0.503], ["Ga", 0.6253, 0.2633, 0.8015], ["O", 0.1522, 0.0303, 0.3356], ["Ga", 0.4075, 0.7394, 0.7287], ["Ga", 0.6828, 0.6694, 0.5701], ["Nb", 0.7087, 0.6027, 0.339], ["O", 0.9354, 0.9869, 0.4098], ["O", 0.5939, 0.1487, 0.743], ["O", 0.6172, 0.6042, 0.8452], ["O", 0.96, 0.652, 0.7178], ["Nb", 0.5974, 0.0775, 0.5167], ["O", 0.7601, 0.2786, 0.5386], ["Nb", 0.4456, 0.4606, 0.8014], ["Nb", 0.0769, 0.8147, 0.3053], ["O", 0.5694, 0.5676, 0.4037], ["O", 0.2628, 0.3755, 0.8352], ["O", 0.8394, 0.6605, 0.4054], ["O", 0.5798, 0.0061, 0.5914], ["O", 0.982, 0.3123, 0.7723], ["O", 0.2458, 0.4904, 0.4994], ["O", 0.63, 0.2763, 0.6382], ["Nb", 0.6813, 0.5298, 0.4625], ["O", 0.469, 0.6727, 0.7858], ["O", 0.3985, 0.0543, 0.6592], ["O", 0.8282, 0.8764, 0.8634], ["O", 0.4305, 0.0178, 0.3801], ["O", 0.8516, 0.5147, 0.4778], ["Ga", 0.1249, 0.0827, 0.4054], ["Ga", 0.1641, 0.7337, 0.5463], ["O", 0.7904, 0.4291, 0.7885], ["Nb", 0.8104, 0.6782, 0.6872], ["Ga", 0.7807, 0.902, 0.4608], ["O", 0.1524, 0.776, 0.6284], ["O", 0.9399, 0.7545, 0.8208], ["O", 0.6557, 0.4936, 0.5437], ["Ga", 0.0845, 0.4058, 0.5448], ["O", 0.9908, 0.6221, 0.2906], ["O", 0.7398, 0.2543, 0.3316], ["O", 0.9872, 0.305, 0.4835], ["Ga", 0.005, 0.6338, 0.4254], ["Ga", 0.8459, 0.342, 0.4639], ["O", 0.4807, 0.1466, 0.2922], ["O", 0.7926, 0.5103, 0.8868], ["O", 0.7195, 0.7132, 0.4895], ["Ga", 0.428, 0.9545, 0.3033], ["Ga", 0.2862, 0.9079, 0.4334], ["O", 0.0321, 0.4668, 0.6908], ["Ga", 0.1379, 0.415, 0.4301], ["Ga", 0.4442, 0.2097, 0.6178], ["Ga", 0.7743, 0.5869, 0.8131], ["O", 0.8701, 0.3155, 0.2387], ["Ga", 0.2436, 0.8993, 0.6843], ["Ga", 0.3794, 0.3896, 0.4039], ["O", 0.4591, 0.3666, 0.4686], ["O", 0.2765, 0.7937, 0.7383], ["O", 0.6269, 0.597, 0.6441], ["Ga", 0.6234, 0.7772, 0.8323], ["Ga", 0.7378, 0.4029, 0.5814], ["O", 0.873, 0.8585, 0.7118], ["O", 0.5369, 0.7075, 0.5641], ["O", 0.5943, 0.998, 0.2604], ["Nb", 0.576, 0.2241, 0.3695], ["H", 0.121, 0.0235, 0.2295], ["H", 0.3164, 0.2398, 0.2104], ["H", 0.9617, 0.9403, 0.2433], ["H", 0.6033, 0.9153, 0.2572], ["H", 0.8918, 0.8424, 0.8439], ["H", 0.764, 0.5375, 0.9204], ["H", 0.8884, 0.5304, 0.8913], ["H", 0.8244, 0.8491, 0.9016]]}, "structure_after_r2scan": {"lattice_angstrom": [[11.0, 0.0, 0.0], [-5.5, 9.526, 0.0], [0.0, 0.0, 24.38]], "sites_fractional": [["Mo", 0.2191, 0.7424, 0.0607], ["S", 0.8869, 0.4095, 0.9968], ["S", 0.8856, 0.4103, 0.1247], ["Mo", 0.386, 0.075, 0.0603], ["S", 0.0524, 0.7418, 0.9962], ["S", 0.0526, 0.7426, 0.1248], ["Mo", 0.2184, 0.2413, 0.0613], ["S", 0.8835, 0.908, 0.9972], ["S", 0.886, 0.9106, 0.1247], ["Mo", 0.3849, 0.5749, 0.0625], ["S", 0.0539, 0.2435, 0.9972], ["S", 0.0517, 0.2419, 0.1255], ["Mo", 0.5517, 0.9085, 0.0609], ["S", 0.22, 0.5751, 0.9974], ["S", 0.2176, 0.5761, 0.1258], ["Mo", 0.5512, 0.4076, 0.0619], ["S", 0.2187, 0.0754, 0.9963], ["S", 0.2186, 0.0728, 0.1238], ["Mo", 0.7174, 0.7429, 0.0622], ["S", 0.3853, 0.4089, 0.9978], ["S", 0.3845, 0.4068, 0.126], ["Mo", 0.886, 0.0768, 0.0606], ["S", 0.5498, 0.7393, 0.9984], ["S", 0.5516, 0.7434, 0.1264], ["Mo", 0.719, 0.2433, 0.0608], ["S", 0.386, 0.9082, 0.9962], ["S", 0.3854, 0.909, 0.1249], ["Mo", 0.8864, 0.5763, 0.0609], ["S", 0.5523, 0.2433, 0.9967], ["S", 0.5518, 0.2407, 0.1254], ["Mo", 0.0517, 0.9079, 0.0603], ["S", 0.717, 0.5767, 0.999], ["S", 0.7193, 0.5755, 0.1258], ["Mo", 0.0525, 0.4091, 0.0613], ["S", 0.7185, 0.0761, 0.9966], ["S", 0.7194, 0.0767, 0.1247], ["Ga", 0.4345, 0.4905, 0.6634], ["Ga", 0.8359, 0.9217, 0.3431], ["O", 0.2383, 0.041, 0.4496], ["O", 0.4125, 0.2697, 0.3575], ["O", 0.2421, 0.872, 0.2724], ["O", 0.8634, 0.777, 0.314], ["O", 0.5247, 0.8815, 0.6838], ["O", 0.0802, 0.5909, 0.8108], ["Ga", 0.9603, 0.4712, 0.7597], ["Ga", 0.3112, 0.1479, 0.3009], ["Nb", 0.6089, 0.089, 0.6734], ["O", 0.1789, 0.2566, 0.4182], ["O", 0.9938, 0.4519, 0.4059], ["Ga", 0.3873, 0.6577, 0.5106], ["O", 0.0394, 0.5295, 0.5695], ["O", 0.9218, 0.1661, 0.8765], ["O", 0.5965, 0.8705, 0.8923], ["Nb", 0.0583, 0.2332, 0.8202], ["O", 0.6631, 0.4059, 0.3918], ["O", 0.1165, 0.7849, 0.3786], ["O", 0.499, 0.3242, 0.8122], ["O", 0.4634, 0.1697, 0.5455], ["O", 0.3269, 0.7385, 0.5622], ["O", 0.3783, 0.4158, 0.7317], ["O", 0.6761, 0.5713, 0.7454], ["O", 0.8441, 0.7754, 0.6049], ["O", 0.0648, 0.82, 0.529], ["O", 0.0366, 0.9177, 0.2348], ["O", 0.6528, 0.1947, 0.4399], ["Ga", 0.169, 0.2007, 0.6215], ["O", 0.5738, 0.6399, 0.3112], ["O", 0.3635, 0.3151, 0.6281], ["O", 0.8308, 0.5324, 0.6295], ["O", 0.2261, 0.8752, 0.852], ["Ga", 0.7722, 0.1397, 0.2754], ["O", 0.6778, 0.839, 0.388], ["O", 0.1492, 0.9306, 0.7393], ["Ga", 0.8395, 0.4229, 0.2806], ["O", 0.9041, 0.965, 0.5206], ["Nb", 0.0068, 0.924, 0.5661], ["O", 0.4098, 0.7771, 0.3283], ["Nb", 0.7188, 0.0429, 0.8601], ["O", 0.4509, 0.7323, 0.4444], ["Nb", 0.1204, 0.779, 0.7985], ["O", 0.6433, 0.1592, 0.8575], ["O", 0.3059, 0.5019, 0.3833], ["Ga", 0.013, 0.5792, 0.6439], ["O", 0.1838, 0.1318, 0.5504], ["O", 0.7989, 0.1574, 0.6711], ["O", 0.6988, 0.9585, 0.7943], ["O", 0.2423, 0.1865, 0.2405], ["O", 0.074, 0.2976, 0.6062], ["O", 0.1679, 0.7115, 0.4673], ["Ga", 0.0379, 0.0066, 0.718], ["Ga", 0.4709, 0.7906, 0.6134], ["O", 0.4178, 0.9528, 0.4879], ["O", 0.7005, 0.4699, 0.2854], ["Ga", 0.9884, 0.2736, 0.678], ["O", 0.0388, 0.0748, 0.7925], ["O", 0.375, 0.621, 0.6638], ["O", 0.0895, 0.0053, 0.6391], ["Nb", 0.4763, 0.6907, 0.3728], ["O", 0.6855, 0.9836, 0.4882], ["O", 0.0953, 0.1948, 0.6963], ["O", 0.8588, 0.0411, 0.2894], ["Ga", 0.333, 0.1805, 0.5027], ["Ga", 0.6169, 0.2529, 0.8006], ["O", 0.1452, 0.0181, 0.3355], ["Ga", 0.3989, 0.7269, 0.7285], ["Ga", 0.6735, 0.656, 0.5702], ["Nb", 0.7024, 0.5909, 0.339], ["O", 0.9297, 0.9758, 0.4098], ["O", 0.5835, 0.1358, 0.7429], ["O", 0.6096, 0.5959, 0.845], ["O", 0.9521, 0.6398, 0.7174], ["Nb", 0.5908, 0.0648, 0.517], ["O", 0.7518, 0.2662, 0.5379], ["Nb", 0.4382, 0.4526, 0.8017], ["Nb", 0.0693, 0.8022, 0.3054], ["O", 0.5632, 0.5556, 0.4036], ["O", 0.2565, 0.3648, 0.8362], ["O", 0.8326, 0.6493, 0.4053], ["O", 0.5724, 0.9927, 0.5913], ["O", 0.9744, 0.2994, 0.7729], ["O", 0.2389, 0.4785, 0.4996], ["O", 0.6219, 0.2615, 0.6375], ["Nb", 0.6739, 0.5182, 0.463], ["O", 0.4632, 0.6648, 0.7862], ["O", 0.3895, 0.0397, 0.6584], ["O", 0.8231, 0.865, 0.8631], ["O", 0.4234, 0.0054, 0.3801], ["O", 0.8444, 0.5032, 0.4777], ["Ga", 0.119, 0.0703, 0.4055], ["Ga", 0.1548, 0.7198, 0.5465], ["O", 0.7844, 0.4175, 0.7888], ["Nb", 0.8015, 0.6648, 0.6872], ["Ga", 0.7751, 0.8907, 0.4606], ["O", 0.1413, 0.7629, 0.6275], ["O", 0.9302, 0.739, 0.8216], ["O", 0.6478, 0.4806, 0.5439], ["Ga", 0.0774, 0.3931, 0.5449], ["O", 0.9809, 0.6097, 0.2903], ["O", 0.7328, 0.2434, 0.3305], ["O", 0.9803, 0.2927, 0.4836], ["Ga", 0.9978, 0.6219, 0.4254], ["Ga", 0.8392, 0.3301, 0.4637], ["O", 0.4731, 0.1346, 0.2925], ["O", 0.762, 0.486, 0.887], ["O", 0.7126, 0.7011, 0.4893], ["Ga", 0.4206, 0.9426, 0.3036], ["Ga", 0.2805, 0.895, 0.4337], ["O", 0.0235, 0.4531, 0.6903], ["Ga", 0.1318, 0.4028, 0.4303], ["Ga", 0.4357, 0.1953, 0.6172], ["Ga", 0.7637, 0.5731, 0.8129], ["O", 0.8584, 0.3027, 0.2369], ["Ga", 0.2338, 0.8858, 0.6836], ["Ga", 0.3735, 0.3789, 0.4042], ["O", 0.4537, 0.3545, 0.4687], ["O", 0.2664, 0.7794, 0.737], ["O", 0.6175, 0.5846, 0.6441], ["Ga", 0.619, 0.7706, 0.8324], ["Ga", 0.7299, 0.3898, 0.5813], ["O", 0.8643, 0.8451, 0.7116], ["O", 0.53, 0.6969, 0.5636], ["O", 0.5874, 0.9858, 0.2603], ["Nb", 0.5696, 0.2132, 0.3696], ["H", 0.1166, 0.0145, 0.2285], ["H", 0.313, 0.2499, 0.2152], ["H", 0.9581, 0.9325, 0.2423], ["H", 0.5958, 0.9025, 0.2572], ["H", 0.8848, 0.8262, 0.8445], ["H", 0.7469, 0.529, 0.9195], ["H", 0.8462, 0.4803, 0.8927], ["H", 0.8214, 0.8453, 0.902]]}, "definitions": "The barrier for holes is the channel's valence edge less the insulator's, and that for electrons is the insulator's conduction edge less the channel's. By our own rule, the glass's valence edge passes over one filled level for every 20 anions, which in oxides usually puts it 0.2 to 0.7 eV under the highest, and with nitrogen can put it further. Its conduction edge passes over up to as many empty levels that are spread over fewer than ten atoms.", "run_times": ["r²SCAN and HSE06 on the channel in our DFT code, 2 runs (3 to 12 atoms): 8 to 30 s each on 16 vCPUs (AMD EPYC, Intel Xeon).", "melt, quench and vibrations of the glass with PET-MAD, 6 runs (112 atoms): 2,828 to 3,188 s each on 4 vCPUs (AMD EPYC).", "r²SCAN relaxation of the glass in our DFT code, 6 runs (112 atoms): 239 to 652 s each on 16 vCPUs (AMD EPYC).", "levels of the glass in our DFT code, once with HSE06 and twice with dielectric-dependent PBE0, 6 runs (112 atoms): 345 to 724 s each on 16 vCPUs (AMD EPYC, Intel Xeon).", "melt and quench of the film with PET-MAD, 16 runs (135 atoms): 1,476 to 3,249 s each on 4 vCPUs (AMD EPYC, Intel Xeon).", "relaxation of the sheet on the film with PET-MAD and D3, 16 runs (171 atoms): 397 to 659 s each on 4 vCPUs (AMD EPYC, Intel Xeon).", "r²SCAN+rVV10 relaxation of the stack in our DFT code, 16 runs (171 atoms): 58 to 159 s each on 16 vCPUs (AMD EPYC, Intel Xeon)."]}